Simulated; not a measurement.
{"step": "HCOOH* → HCO* + OH*", "covered_by": "CO*, 10 in the cell, or 9.0 a nm²", "face": "Mo(321)", "about": "Part of a network of reactions for the thermal atomic layer deposition of Mo on itself. The slab was cut from the crystal at rev-vdW-DF2's lattice (a = 3.149 Å), and is 8.2 Å thick, with its lowest 45% of atoms held. It has narrow (110) terraces, between close-packed steps. In rev-vdW-DF2's tests of this slab with Cl, CO and an adatom, a finer k-mesh than the energies' moved an energy of adsorption by up to 0.02 eV (0.9%), a wider cell (where the site was the same) by 0.010 eV (0.5%), and more held layers by 0.007 eV (0.4%), where the percentages are of those energies' mean size.", "method": "Plane-wave PAW DFT in our DFT code. rev-vdW-DF2 made the structures and vibrations, from starts that learned potentials proposed, and r²SCAN+rVV10, optB88-vdW and RPBE are single points on those structures. optB88-vdW is close kin to rev-vdW-DF2, so their agreement shows little. RPBE has no dispersion, so it binds large fragments too weakly, to the slab and to each other. A star marks what is adsorbed. Energies are electronic, with no zero-point energy unless they say so. PET-MAD ran with D3 dispersion. The slab is Mo66, with its lowest 30 atoms held, in a cell of 1.11 nm² by 25 Å, with a dipole correction. Its k-mesh is 2×2 shifted for structures and 3×3 for energies, which are extrapolated from a Gaussian smearing of 0.2 eV. Each energy had a search for lower electronic states. rev-vdW-DF2's also tested for a magnet, and the other methods have spin only where it found one. In a bond or a structure the slab's atoms are marked (s) and the layer's (l), and z is from the slab's highest atom under the layer alone. Atoms count as bonded within 1.22 times the sum of their covalent radii plus 0.1 Å, and hollows of different stacking aren't told apart. Wavenumbers are with the slab held still, so by the reduced mass the stretch of a bond to one of its atoms is too low, by up to about half where that atom is much the lighter. The layer is held still too, so the stretch of a heavy atom's bond to one of its light atoms can be several times too low. The layer's copies are spectators, and whatever the equation names is added to them. Every structure has that same count, which stay whole on the slab but are arranged anew, and its energy is taken against the layer alone, as its own search arranged it, which needn't be the lowest way. What is added can squeeze the spectators into the rest of a small cell, which can cost more than on a wide face at this coverage. Only a metal atom that is added, bare or in a complex, may bond to spectators, and not if one of its ligands is their like. Any other bond to one counts as another species, and so as another step. Whether such a layer would form, or last at a process's temperature, isn't tested here. Each reactant and product is at its lowest found, in a cell of its own with the whole layer.", "the_layer_alone_in_rev-vdW-DF2": {"copies_by_their_bonds": {"C to 4 Mo; O to 1 Mo": 3, "C to 3 Mo; O to 2 Mo": 2, "C to 1 Mo": 2, "C to 2 Mo; O to 1 Mo": 1, "C to 3 Mo": 1, "C to 3 Mo; O to 1 Mo": 1}}, "search": "The learned potential PET-MAD began 18 scans and 40 guesses with the bonds half made, tried tops in 64 further arrangements of the spectators, and refined the lowest. DFT tried 3 of its lowest paths, and a lower one may exist. Moves between sites, of the spectators too, are taken to be faster than the step.", "known_errors": ["Against 15 barriers of small molecules on Ru, Rh, Ir and NiAl, derived from measurements (three are those of functionals that match molecular beams, one of them RPBE), the mean absolute error was 0.41 eV (46% of the mean size) in rev-vdW-DF2, 0.50 (55%) in r²SCAN+rVV10, 0.35 (39%) in optB88-vdW and 0.16 (18%) in RPBE. On average rev-vdW-DF2 put the 7 from the gas 0.56 eV (77%) too low, the 5 splittings on the surface 0.29 eV (31%) too low and the 3 recombinations 0.28 eV (22%) too high. In rev-vdW-DF2, 29 differences between them of over 0.2 eV (0.87 on average) were 58% off, and 86% had the right sign. So rev-vdW-DF2 missed our pass mark (0.2 eV and 25%, with differences under 50% off and 85% right in sign). RPBE met it. Trends between faces are barely tested. No measured case had a halogen, a precursor or a large ligand, or was on Mo or a silicide.", "That check is of clean faces. Among spectators only two values were checked, water's binding among O on Ru and CO's barrier to burning among O on Rh (with 0.44 of a layer, against the measured 0.5), and the mean absolute error was 0.18 eV (20% of the mean size) in rev-vdW-DF2, 0.33 (37%) in r²SCAN+rVV10, 0.18 (21%) in optB88-vdW and 0.27 (30%) in RPBE. These are too few for a pass.", "A lower arrangement may exist. A fragment that is no step's reactant has seldom had such a start.", "Of 161 random states and tops on covered faces, a search twice as long from another seed found one lower by over 0.1 eV for 29 (18%), by 1.12 eV at most, and only a higher one for 25. It found one for 1 of the 2 that had none.", "In 14 random cases with no spin in the narrower cells, VASP's r²SCAN+rVV10 gave the saddles' heights over their two ends within 0.008 eV of this program's on average (1.0% of their mean size), and 0.04 eV at worst."], "outcome": "The top is a saddle that was converged on DFT's forces, with a negative curvature along its mode. DFT relaxations from its two sides gave the structures before and after it. Those could stop at 0.05 eV/Å, so either may be a shelf and no true minimum.", "top_above_the_reactants_eV": {"covered": {"rev-vdW-DF2": 0.43, "r²SCAN+rVV10": 0.41, "optB88-vdW": 0.23, "RPBE": 0.28, "range": "0.20 eV, 59% of their mean size (0.20 eV without RPBE)"}, "clean": {"rev-vdW-DF2": 0.24, "r²SCAN+rVV10": 0.25, "optB88-vdW": 0.22, "RPBE": 0.52}}, "top_above_the_free_molecule_eV": {"covered": {"r²SCAN+rVV10": -0.97, "optB88-vdW": -1.0, "RPBE": 0.25, "signs": "differ, but only by RPBE's"}, "clean": {"rev-vdW-DF2": -1.52, "r²SCAN+rVV10": -1.8, "optB88-vdW": -1.54, "RPBE": -0.54}}, "top_above_the_products_eV": {"covered": {"rev-vdW-DF2": 1.63, "r²SCAN+rVV10": 1.67, "optB88-vdW": 1.5, "RPBE": 1.26, "range": "0.41 eV, 27% of their mean size (0.17 eV without RPBE)"}, "clean": {"rev-vdW-DF2": 2.06, "r²SCAN+rVV10": 2.23, "optB88-vdW": 2.06, "RPBE": 2.16}}, "reaction_energy_eV": {"covered": {"rev-vdW-DF2": -1.2, "r²SCAN+rVV10": -1.26, "optB88-vdW": -1.27, "RPBE": -0.98, "range": "0.29 eV, 25% of their mean size (0.07 eV without RPBE)", "signs": "agree"}, "clean": {"rev-vdW-DF2": -1.83, "r²SCAN+rVV10": -1.98, "optB88-vdW": -1.85, "RPBE": -1.63}}, "rise_of_the_top_from_the_clean_face_eV": {"r²SCAN+rVV10": 0.83, "optB88-vdW": 0.55, "RPBE": 0.79, "signs": "agree"}, "rates": {"about": "By transition-state theory, at kT/h over the highest in free energy of the top and the two sides, with no tunnelling, diffusion or count of equivalent paths. Where two fragments meet, a constant is per site, and is to be multiplied by both coverages. The adsorbate's atoms vibrate harmonically on a rigid slab, with imaginary modes and those under 50 cm⁻¹ raised to that, which understates the entropy of what is loosely bound. They leave out the layer's own vibrations and the entropy of its arrangements.", "°C": [200, 300, 400], "forward": {"rev-vdW-DF2_zero_point_change_to_the_top_eV": -0.05, "rev-vdW-DF2_prefactor_over_the_top_at_300_°C_per_s": "1.2e+12", "log10_rate_constant_per_s": {"rev-vdW-DF2": [7.9, 8.7, 9.3], "r²SCAN+rVV10": [8.2, 8.9, 9.4], "optB88-vdW": [10.1, 10.5, 10.8], "RPBE": [9.6, 10.1, 10.4], "range": [2.2, 1.8, 1.5], "range_without_RPBE": [2.2, 1.8, 1.5]}}, "backward": {"rev-vdW-DF2_zero_point_change_to_the_top_eV": 0.01, "rev-vdW-DF2_prefactor_over_the_top_at_300_°C_per_s": "7.7e+12", "log10_rate_constant_per_s": {"rev-vdW-DF2": [-4.6, -1.6, 0.6], "r²SCAN+rVV10": [-5.1, -1.9, 0.3], "optB88-vdW": [-3.2, -0.4, 1.6], "RPBE": [-0.7, 1.7, 3.4], "range": [4.4, 3.6, 3.1], "range_without_RPBE": [1.9, 1.5, 1.3]}}, "from_the_gas": {"about": "Of an ideal gas that is trapped at every collision, and then either leaves or takes this step, on 15 sites a nm². It assumes a free way to where the path begins, which may be a ready hole in the layer, so the real chance may be orders of magnitude lower.", "collisions_per_site_and_s_at_10_Pa": [12000.0, 11000.0, 10000.0], "log10_chance_per_collision_if_the_way_in_is_free": {"rev-vdW-DF2": [0.0, 0.0, 0.0], "r²SCAN+rVV10": [0.0, 0.0, 0.0], "optB88-vdW": [0.0, 0.0, 0.0], "RPBE": [-7.9, -7.3, -6.9], "range": [7.9, 7.3, 6.9], "range_without_RPBE": [0.0, 0.0, 0.0]}}}, "in_rev-vdW-DF2": {"apart": {"HCOOH*": "O to 2 Mo", "HCO*": "C to 3 Mo; O to 2 Mo", "OH*": "O to 3 Mo"}, "along_the_path": {"before": {"eV_against_the_top_on_the_structures_mesh": -0.06, "parting_C2–O4_Å": 1.5, "bonded": "O to 2 Mo (×2); C to 1 Mo"}, "top": {"eV_against_the_top_on_the_structures_mesh": 0.0, "parting_C2–O4_Å": 1.75, "bonded": "O to 2 Mo (×2); C to 2 Mo"}, "after": {"eV_against_the_top_on_the_structures_mesh": -0.37, "parting_C2–O4_Å": 2.48, "bonded": "O to 2 Mo (×2); C to 2 Mo"}}, "at_the_top": {"bonds_to_the_slab_Å": {"O1–Mo(s)": [2.18, 2.27], "C2–Mo(s)": [2.14, 2.61], "O4–Mo(s)": [2.21, 2.26]}, "own_bonds_Å": {"O1–C2": 1.32, "C2–H3": 1.1, "C2–O4": 1.75, "O4–H5": 0.99}, "bader_charge_e": -0.87, "bader_charges_e": {"O1": -1.1, "C2": 0.55, "H3": 0.1, "O4": -1.03, "H5": 0.6}, "work_function_eV": {"the_layer_alone": 5.98, "with_it": 5.84}, "wavenumbers_cm-1": "265i 181 223 245 371 399 454 548 651 955 1030 1180 1223 2950 3422", "to_the_nearest_spectators_Å": ["H5–O(l) 2.08", "H5–O(l) 2.19", "O1–O(l) 2.71"], "structure_Å": "O1 0.00 0.00 1.40; C2 -1.11 -0.66 1.13; H3 -1.80 -0.79 1.98; O4 -0.65 -2.32 0.81; H5 -1.32 -2.91 1.24; Mo(s) 1.45 -0.34 -0.19; Mo(s) -0.53 1.49 -0.24; Mo(s) -1.52 -1.15 -0.92; Mo(s) 0.41 -2.95 -1.02; O(l) -1.74 -4.63 2.33; O(l) -3.48 -2.64 1.01; O(l) 2.48 1.05 1.05"}}, "doubts": ["The barrier to getting through the layer from the gas has no estimate here, and may be what limits this step."], "notes_on_the_results": {"doubts": ["HCOOH*, with the layer, moves an atom of the slab by about 0.76 Å, so it doesn't simply lie on the face as that was cut."]}, "run_times": ["a search for a fragment's layers with the learned potential PET-MAD (110 atoms): 4,876 s on 16 vCPUs (AMD EPYC).", "anneals by molecular dynamics, and relaxations with a learned potential, and not DFT (86 atoms): 76 s on one shared H100.", "relaxations with a learned potential, and not DFT (86 atoms): 1 s on one shared H100.", "rev-vdW-DF2 relaxation of a slab in our DFT code, 5 runs (86 atoms): 159 to 526 s each on 16 vCPUs (AMD EPYC, Intel Xeon).", "rev-vdW-DF2 single point on a slab in our DFT code, with a search for lower electronic states, 3 runs (86 to 91 atoms): 34 to 448 s each on 16 vCPUs (AMD EPYC).", "a search for a fragment's poses with the learned potential PET-MAD (71 atoms): 361 s on 16 vCPUs (Intel Xeon).", "a search for a step's saddles with the learned potential PET-MAD, 2 runs (71 to 91 atoms): 529 to 1,703 s each on 16 vCPUs (AMD EPYC).", "a search for a fragment's poses among spectators with the learned potential PET-MAD (91 atoms): 726 s on 16 vCPUs (AMD EPYC).", "rev-vdW-DF2 search for a saddle and its ends in our DFT code, with the learned potential PET-MAD choosing the steps (91 atoms): 1,330 s on 16 vCPUs (Intel Xeon).", "r²SCAN+rVV10 single point on a slab in our DFT code, with a search for lower electronic states, 2 runs (86 to 91 atoms): 206 to 244 s each on 16 vCPUs (AMD EPYC).", "optB88-vdW single point on a slab in our DFT code, with a search for lower electronic states, 2 runs (86 to 91 atoms): 91 to 119 s each on 16 vCPUs (AMD EPYC, Intel Xeon).", "RPBE single point on a slab in our DFT code, with a search for lower electronic states, 2 runs (86 to 91 atoms): 56 to 72 s each on 16 vCPUs (AMD EPYC).", "rev-vdW-DF2 force constants of an adsorbate by finite differences in our DFT code (91 atoms): 580 s on 16 vCPUs (AMD EPYC)."]}